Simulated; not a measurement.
{"formula": "NaTlBaO3", "space_group": "C2/c", "property": "refractive index and optical absorption", "method": {"name": "r²SCAN by independent particles, moved to HSE06's gap, without excitons, local fields, phonons or spin–orbit coupling", "program": "dft", "known_error": "In our tests on 54 crystals with direct gaps over 1.2 eV, it missed the refractive index measured below the gap by 3% on average, while Abbe numbers were about a quarter too high, and absorption near the edge was often only half the measured."}, "notes": ["If p, d or f levels of Tl form a band edge, spin–orbit coupling mixes them, which can brighten a weak or forbidden transition, though not one that parity forbids, and can shrink the spread between polarisations.", "The onsets share the error of HSE06's gap. In our tests on 150 semiconductors to which it gave 1 to 4 eV, HSE06 missed the measured gap by 0.3 eV on average, and was up to about 1 eV too narrow in ionic ones.", "The remaining notes are on the crystal's structure and ground state.", "The gap in r²SCAN is typically 20 to 30% too narrow, by our tests."], "structure": {"cell": {"a": 5.832, "b": 11.753, "c": 5.885, "beta": 104.46}, "sites": [["Na", "4e", 0, 0.0616, 0.25], ["Tl", "4e", 0, 0.4391, 0.25], ["Ba", "4e", 0, 0.7536, 0.25], ["O", "4e", 0, 0.2566, 0.25], ["O", "8f", 0.2345, 0.4373, 0.99]], "relaxed_in": "r²SCAN", "starting_structure": "a calculated one from the Alexandria database"}, "values": {"refractive_index_at_long_wavelengths": 2.05, "electronic_permittivity": 4.19, "refractive_index_at_589_nm": 2.15, "refractive_index_at_589_nm_by_polarisation": {"nearly perpendicular to the bc plane": 2.09, "at 6° from c": 2.14, "along b": 2.22}, "birefringence_at_long_wavelengths": 0.112, "birefringence_at_589_nm": 0.124, "abbe_number": null, "onset_of_direct_absorption_at_1_per_μm_eV": 2.73, "onset_above_band_gap_eV": 0.32, "onset_of_direct_absorption_at_10_per_μm_eV": 3.51, "direct_absorption_at_589_nm_per_μm": 0, "efficiency_of_an_ideal_solar_cell_0.5_μm_thick_by_direct_absorption_percent": 7.8}, "ground_state": {"method": "r²SCAN", "program": "dft", "energy_above_hull_meV_per_atom": 0, "magnetic_order": "none"}, "notes_on_the_results": {"notes": ["Every transition is moved up by 0.83 eV, which makes the least direct gap 2.41 eV, as in HSE06. That is also its band gap.", "The transition across r²SCAN's least direct gap, at Γ, is forbidden or nearly so: its Kane energy 2|p|²/m is under 0.01 eV. The first transition at that point whose mean Kane energy is 1 eV or more lies 0.74 eV higher.", "Direct absorption that is under 1 per μm, but can still matter in a thick piece, begins at the least direct gap of 2.41 eV.", "Some polarisation reaches 1 per μm at 2.65 eV, and at 2.88 eV all of them do, a spread of 0.22 eV. The first polarisation lies at 44° from c and the last along b, 90° apart.", "Up to 9 eV, the mean ε₂, smoothed by 0.1 eV, has peaks of 2.9 at 4.9 eV, 3.7 at 7.0 eV and 3.7 at 8.1 eV.", "The mean index rises by 0.1150 from 656 to 486 nm, for an Abbe number of 10.0, which doesn't count, since the crystal absorbs at or near those wavelengths.", "Sunlight (AM1.5G) offers 7.4 mA/cm² above the band gap of 2.41 eV, of which a film 500 nm thick on a mirror, with no reflection at its front, absorbs 4.1. With only the radiative loss of a perfect absorber with that gap, a film's efficiency would be 7.8%."]}, "run_times": {"this_property": ["HSE06 single point with band energies (12 atoms, 60 k-points, bands at 6 k-points): 15 s on 16 vCPUs (AMD EPYC).", "r²SCAN single point with independent-particle optics (12 atoms, 96 k-points, 48-point k-mesh for the optics, 101 bands, k·p interpolation between the k-points): 38 s on 4 vCPUs (AMD EPYC).", "r²SCAN single point with independent-particle optics (12 atoms, 96 k-points, 1 k-point for the optics, 29 empty bands): 17 s on 4 vCPUs (AMD EPYC).", "Together these used 7.7 vCPU-minutes."]}}